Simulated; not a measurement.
{"formula": "C6H8N10", "space_group": "P2_1/c", "property": "spin–orbit splittings at the band edges", "method": {"name": "r²SCAN with spin–orbit coupling", "program": "dft", "known_error": "In our tests on 11 semiconductors with no atom heavier than tellurium, r²SCAN's split-off energies were typically 5% under the measured ones (in Carrier and Wei, arXiv:cond-mat/0403409), while its gaps are usually too narrow, and its spin splittings have had only one test against measurement (Sakano et al., arXiv:1205.3005)."}, "notes": ["The bands, and so the gap, were made self-consistent with spin–orbit coupling, with no atom moved.", "The crystal has an inversion, which with time reversal keeps every level twofold, so no band's spins are split.", "Coordinates of k are in the reciprocal axes of the conventional cell.", "The remaining notes are on the crystal's structure and ground state.", "In a crystal of molecules, the gap in r²SCAN+rVV10 was typically 35 to 45% narrower than by G₀W₀ in our tests."], "structure": {"cell": {"a": 5.88, "b": 7.877, "c": 10.015, "beta": 103.52}, "sites": [["C", "4e", 0.0903, 0.0689, 0.0152], ["C", "4e", 0.2089, 0.1697, 0.4727], ["C", "4e", 0.4224, 0.1736, 0.1487], ["H", "4e", 0.0572, 0.0267, 0.3098], ["H", "4e", 0.3165, 0.5543, 0.9091], ["H", "4e", 0.2901, 0.7469, 0.7039], ["H", "4e", 0.3884, 0.546, 0.1899], ["N", "4e", 0.0487, 0.2058, 0.936], ["N", "4e", 0.1772, 0.0261, 0.4], ["N", "4e", 0.273, 0.0409, 0.1186], ["N", "4e", 0.3948, 0.1781, 0.5804], ["N", "4e", 0.3919, 0.6534, 0.2465]], "relaxed_in": "r²SCAN+rVV10", "starting_structure": "a measured one from the Crystallography Open Database"}, "values": {"r²SCAN_gap_without_the_coupling_eV": 2.98, "r²SCAN_gap_with_the_coupling_eV": 2.98, "valence_top_at": "zone-boundary point k = (0, 0.5, 0)", "conduction_bottom_at": "zone-boundary point k = (0.5, 0, 0)", "valence_spin_splitting_meV": 0, "valence_spin_splitting_coefficient_α_eV_Å": 0, "conduction_spin_splitting_meV": 0, "conduction_spin_splitting_coefficient_α_eV_Å": 0}, "ground_state": {"method": "r²SCAN+rVV10", "program": "dft", "energy_above_hull_meV_per_atom": 41, "magnetic_order": "none"}, "notes_on_the_results": {"notes": ["Without the coupling, neither edge is a threefold level that lies clear of the other bands, so no split-off energy is given.", "The remaining notes are on the crystal's structure and ground state.", "Its volume ends 5% smaller than in the measured structure from which it began. The calculation leaves out thermal and zero-point expansion."]}, "run_times": {"this_property": ["r²SCAN single point, 2 runs (48 atoms): 5 s (24 k-points) and 11 s (90 k-points) on 16 vCPUs (AMD EPYC).", "r²SCAN single point with band energies, 3 runs (48 atoms, 24 k-points): from 8 s (bands at 30 k-points) to 20 s (bands at 82 k-points) on 16 vCPUs, summing to 37 s.", "r²SCAN+SOC single point with band energies (48 atoms, 24 k-points, with a search for the band edges over many further k-points): 15 s on 16 vCPUs (AMD EPYC).", "Together these used 18 vCPU-minutes."]}}